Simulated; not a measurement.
{"formula": "NiPS3", "space_group": "C2/m", "property": "relaxed structure and ground state", "method": {"name": "B3LYP", "program": "dft", "in_general": "The crystal is relaxed with density functional theory in a plane-wave PAW code, using B3LYP, a hybrid functional that was fitted to molecules, with a fifth of exact exchange, with spin. DFT starts from a learned potential's guess (PET-MAD or PET-OMat) where that lies near the starting structure, and from the starting structure too where the guess goes far. A few collinear magnetic orders are tried wherever a moment survives, and the relaxation keeps the starting symmetry unless such an order lowers it. All this is at 0 K, for perfectly ordered crystals, without zero-point energy, spin–orbit coupling, a Hubbard U or long-range dispersion forces. Here r²SCAN relaxes each crystal first and searches its magnetic orders. B3LYP then relaxes it again on a coarser k-mesh, and its energy is corrected to the usual mesh by the change that r²SCAN shows between the two. In HSE06, where we tested it, that leaves an error of about 2 meV per atom in an insulator, and up to 20 in a metal. Where both functionals give a crystal no moments and a gap of over 0.15 eV, and r²SCAN shows that the coarser mesh displaces its structure, that is corrected in the same way.", "caveats": ["Elemental Ni's magnetic order and energy are in doubt, since its d orbitals have several states. In our tests in HSE06, a ferromagnet of lower symmetry lay 0.05 eV per atom below the cubic one that was compared."]}, "notes": ["Elemental Ni's magnetic order and energy are in doubt, since its d orbitals have several states. In our tests in HSE06, a ferromagnet of lower symmetry lay 0.05 eV per atom below the cubic one that was compared."], "caution": "Some of these results are doubtful; see the notes after them.", "structure": {"cell": {"a": 5.956, "b": 10.316, "c": 11.371, "beta": 99.82}, "sites": [["Ni", "4g", 0, 0.1668, 0], ["P", "4i", 0.4685, 0, 0.903], ["S", "4i", 0.2105, 0, 0.1392], ["S", "8j", 0.2125, 0.3327, 0.1394]], "relaxed_in": "B3LYP", "starting_structure": "a calculated one from the Materials Project", "before_relaxation": {"space_group": "C2/m", "cell": {"a": 5.82, "b": 10.084, "c": 6.896, "beta": 106.22}, "sites": [["Ni", "4g", 0, 0.1669, 0], ["P", "4i", 0.4448, 0, 0.8351], ["S", "4i", 0.2305, 0, 0.2293], ["S", "8j", 0.2492, 0.3271, 0.2292]]}}, "values": {"volume_Å3_per_atom": 34.42, "density_g_per_cm3": 1.79, "formation_energy_eV_per_atom": -0.47, "band_gap_eV": 3.12, "least_direct_gap_eV": 3.19, "magnetic_order": "antiferromagnetic", "net_spin_moment_μB_per_formula_unit": 0.0, "largest_atomic_spin_moment_μB": 1.52}, "notes_on_the_results": {"notes": ["Relaxed NiPS₃: space group C2/m, 10 atoms in the primitive cell, 34.42 Å³ per atom, 1.79 g/cm³", "Neighbours: Ni has 6 S at 2.52 Å [NiS₆ octahedron, angles 86 to 95°]. P has 3 S at 2.05 Å and 1 P at 2.17 Å. S1 has 1 P at 2.05 Å and 2 Ni at 2.52 Å. S2 has 1 P at 2.05 Å and 2 Ni at 2.52 Å. The shortest Ni–Ni distance is 3.44 Å.", "The strongest bonds, judged by their lengths, form layers.", "Formation energy: −0.470 eV per atom, from ferromagnetic fcc Ni (space group Fm-3m), black P (space group Cmce; measured enthalpies usually start from red P or else from white P, which lies higher) and orthorhombic S₈ (space group Fddd).", "Magnetism: antiferromagnetic, with no net moment. Spins are opposed in 1/3 of the Ni–Ni pairs at 3.44 Å. The spins form (110) layers 1.7 to 3.4 Å apart, two up and two down. The moments within atomic spheres, whose radii are about 0.4 of each atom's shortest bond and so grow with it, are Ni ±1.52; S1 ±0.07; S2 ±0.07 and 0.00 μB. r²SCAN searched the magnetic orders from 13 collinear starts, and its best with opposed spins was then relaxed in B3LYP, as were parallel spins. In B3LYP it lies 28 meV per Ni below them, give or take 20 on these k-meshes. So that difference isn't given as the energy between orders. In r²SCAN itself, the best order with opposed spins lies 54 meV per Ni below parallel spins.", "r²SCAN had relaxed the crystal to 19.47 Å³ per atom.", "Band gap (B3LYP): 3.12 eV, indirect. The least direct gap is 3.19 eV. That is in the zone of the magnetic cell, which is twice as large as the crystal's primitive cell and folds its bands. On this structure r²SCAN's gap is 1.71 eV, and its least direct gap is 1.78 eV."], "on_the_method": {"caveats": ["Its layers, chains or molecules are all but unbound in this functional, so its volume probably depends on where the relaxation stopped."]}}, "run_times": {"this_calculation": ["r²SCAN single point, 19 runs: from 5 s (10 atoms, 32 k-points, light settings) to 37 s (20 atoms, 18 k-points, spin-polarised, light settings) on 4 vCPUs, summing to 4.4 min.", "r²SCAN single point, 3 runs (spin-polarised): from 9 s (10 atoms, 120 k-points) to 25 s (20 atoms, 60 k-points, cell with vacuum) on 16 vCPUs, summing to 45 s.", "r²SCAN relaxation, 4 runs (spin-polarised): from 12 s (20 atoms, 24 k-points, 7 steps) to 27 s (10 atoms, 48 k-points, 8 steps) on 16 vCPUs, summing to 76 s.", "B3LYP single point, 2 runs (spin-polarised): 29 s (20 atoms, 18 k-points) and 33 s (10 atoms, 36 k-points) on 16 vCPUs.", "PBEsol+U single point, 2 runs (spin-polarised): 8 s (10 atoms, 18 k-points) and 11 s (20 atoms, 8 k-points) on 4 vCPUs (Intel Xeon).", "B3LYP single point, 2 runs (spin-polarised): 86 s (10 atoms, 36 k-points) and 5.0 min (20 atoms, 18 k-points) on 16 vCPUs (AMD EPYC).", "B3LYP relaxation, 3 runs (spin-polarised): from 38 s (10 atoms, 24 k-points, 2 steps) to 11 min (20 atoms, 18 k-points, 24 steps) on 16 vCPUs, summing to 17 min.", "B3LYP relaxation (20 atoms, 12 k-points, spin-polarised, 2 steps): 45 s on 32 vCPUs (Intel Xeon).", "r²SCAN single point with band energies, 2 runs (20 atoms, 60 k-points, spin-polarised, cell with vacuum): 45 s (bands at 51 k-points) and 58 s (bands at 81 k-points) on 16 vCPUs (Intel Xeon).", "B3LYP single point with band energies (20 atoms, 12 k-points, bands at 4 k-points, spin-polarised): 72 s on 32 vCPUs (Intel Xeon).", "Together these used 8.8 vCPU-hours."]}}